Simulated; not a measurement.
{"formula": "Zn2MoO4(TeO3)", "space_group": "P2_1", "property": "relaxed structure and ground state", "method": {"name": "r²SCAN", "program": "dft", "spin_orbit_shift_from": {"band gap": "r²SCAN+SOC", "formation energy": "r²SCAN+SOC"}, "in_general": "The crystal is relaxed with density functional theory in a plane-wave PAW code, using r²SCAN, a meta-GGA functional, with spin. DFT starts from a learned potential's guess (PET-MAD or PET-OMat) where that lies near the starting structure, and from the starting structure too where the guess goes far. A few collinear magnetic orders are tried wherever a moment survives, and the relaxation keeps the starting symmetry unless such an order lowers it. All this is at 0 K, for perfectly ordered crystals, without zero-point energy, spin–orbit coupling, a Hubbard U or long-range dispersion forces."}, "structure": {"cell": {"a": 5.163, "b": 8.43, "c": 7.267, "beta": 99.53}, "sites": [["Zn", "2a", 0.0233, 0, 0.2616], ["Zn", "2a", 0.4476, 0.176, 0.9859], ["Mo", "2a", 0.4227, 0.67, 0.4832], ["Te", "2a", 0.0141, 0.8886, 0.8574], ["O", "2a", 0.1882, 0.346, 0.954], ["O", "2a", 0.2057, 0.6972, 0.8689], ["O", "2a", 0.2212, 0.5204, 0.5522], ["O", "2a", 0.2454, 0.8484, 0.4473], ["O", "2a", 0.2522, 0.9891, 0.0487], ["O", "2a", 0.2872, 0.1935, 0.3453], ["O", "2a", 0.4966, 0.1096, 0.7337]], "relaxed_in": "r²SCAN", "starting_structure": "a measured one from the Crystallography Open Database", "before_relaxation": {"space_group": "P2_1", "cell": {"a": 5.178, "b": 8.409, "c": 7.241, "beta": 99.35}, "sites": [["Zn", "2a", 0.022, 0, 0.2605], ["Zn", "2a", 0.4488, 0.1796, 0.9894], ["Mo", "2a", 0.4222, 0.6718, 0.4842], ["Te", "2a", 0.0161, 0.8909, 0.855], ["O", "2a", 0.1885, 0.3497, 0.9567], ["O", "2a", 0.2038, 0.6986, 0.8655], ["O", "2a", 0.2233, 0.5185, 0.551], ["O", "2a", 0.2439, 0.848, 0.4499], ["O", "2a", 0.2551, 0.9883, 0.0461], ["O", "2a", 0.2916, 0.1963, 0.3427], ["O", "2a", 0.4939, 0.1125, 0.7319]]}}, "values": {"volume_Å3_per_atom": 14.18, "density_g_per_cm3": 4.96, "formation_energy_eV_per_atom": -1.694, "cohesive_energy_eV_per_atom": 4.49, "band_gap_eV": 3.82, "least_direct_gap_eV": 3.84, "formation_energy_with_spin_orbit_eV_per_atom": -1.689, "band_gap_with_spin_orbit_eV": 3.81, "magnetic_order": "none"}, "measured": ["Measured at 293 K: a = 5.178 Å, b = 8.409 Å, c = 7.241 Å and β = 99.35° (Nguyen et al., Inorganic Chemistry, 2011; COD 4325287). The relaxed volume is 0.3% larger. In the measured cell, the relaxed fractional coordinates put every atom within 0.04 Å of its measured place."], "notes_on_the_results": {"notes": ["Relaxed Zn₂MoO₄(TeO₃): space group P2_1, 22 atoms in the primitive cell, 14.18 Å³ per atom, 4.96 g/cm³", "Neighbours: Zn1 has 6 O at 2.01 to 2.18 Å [ZnO₆ octahedron, angles 74 to 105°]. Zn2 has 4 O (1 at 1.93, 1 at 1.95 and 2 at 1.97 Å) [ZnO₄ tetrahedron, angles 98 to 124°]. Mo has 4 O (2 at 1.76, 1 at 1.77 and 1 at 1.79 Å) [MoO₄ tetrahedron]. Te has 3 O (2 at 1.89 and 1 at 1.90 Å) [TeO₃ trigonal pyramid]. O1 and O2 have 1 Te at 1.89 Å and 2 Zn (1 at 1.93 to 1.95 and 1 at 2.17 to 2.18 Å). O3, O4, O6 and O7 have 1 Mo at 1.76 to 1.79 Å and 1 Zn at 1.97 to 2.15 Å (Mo–O–Zn 122 to 148°). O5 has 1 Te at 1.90 Å and 2 Zn at 1.97 and 2.10 Å. The shortest Zn–Mo distance is 3.45 Å and Zn–Zn 3.53 Å.", "Formation energy: −1.694 eV per atom, from hcp Zn (space group P6_3/mmc), bcc Mo (space group Im-3m), trigonal Te (space group P3_121) and O₂ molecules.", "Magnetism: no moments survive from a start with parallel spins.", "Band gap (r²SCAN): 3.82 eV, indirect, from a point near k = (0, 0.33, 0) to Γ. At their nearest, the two edges' k-points lie 0.25 Å⁻¹ apart. The least direct gap is 3.84 eV, at Γ. Here k is in the reciprocal axes of the conventional cell.", "Band gap in r²SCAN, with spin–orbit coupling: 3.81 eV, against 3.82 eV without it. With it the least direct gap is 3.84 eV.", "In r²SCAN the coupling raises the formation energy by 0.005 eV per atom, to −1.689."]}, "run_times": {"this_calculation": ["The learned potential PET-MAD, first guess at the structure, which DFT may not use (22 atoms): 12 s on 4 vCPUs (AMD EPYC).", "r²SCAN single point, 2 runs (22 atoms): 12 s (20 k-points) and 31 s (36 k-points, spin-polarised) on 4 vCPUs (AMD EPYC).", "r²SCAN single point (22 atoms, 120 k-points): 14 s on 16 vCPUs (AMD EPYC).", "r²SCAN relaxation (22 atoms, 36 k-points, 7 steps): 17 s on 16 vCPUs (AMD EPYC).", "r²SCAN single point with band energies (22 atoms, 36 k-points, bands at 95 k-points): 23 s on 16 vCPUs (AMD EPYC).", "r²SCAN single point with band energies (22 atoms, 36 k-points, bands at 14 k-points): 23 s on 4 vCPUs (AMD EPYC).", "r²SCAN+SOC single point with band energies (22 atoms, 20 k-points, bands at 14 k-points): 26 s on 16 vCPUs (AMD EPYC).", "Together these used 27 vCPU-minutes."]}}